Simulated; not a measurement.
{"formula": "TaCoRhGa", "space_group": "F-43m", "property": "relaxed structure and formation energy", "method": {"name": "r²SCAN", "program": "dft", "known_error": "On magnetic metals in our tests, it missed measured formation enthalpies by 0.08 eV per atom and volumes by 2% on average. Its competing phases and elements may have used any of our builds. Put on one zero, their energies agreed within 0.13 meV per atom in nine of ten, but about one magnetic run in fifty ended in another state."}, "notes": ["A learned potential took the relaxation's first steps, and DFT finished it. No distortion of lower symmetry was looked for, except any that an order of spins or orbitals brings, so the crystal may be unstable against one.", "The values with spin–orbit coupling rest on a further run, with no atom moved and the spins started along c. All the others leave it out.", "The hull is built from a list of measured and predicted phases of these elements, in the same method. Most of those were relaxed by a learned potential and then loosely by DFT, which in a few left the potential's cell as it was.", "In our tests the cohesive energies of 22 transition metals missed by 0.4 eV per atom on average, and a compound carries its elements' errors in proportion.", "The states at the Fermi level are averaged over about 0.1 eV.", "Our list of phases has no other structure of this formula, so none was compared.", "r²SCAN puts the magnetic metals Cr, Fe and Co too low in energy beside many of their compounds, so one that has been made can seem unstable, most of all where that element is among its competing phases. In our tests, the formation energies of CoSb, Co₂P, Zr₂Co, HfCo₂, FeGe, FeSi and Cr₃Si lay about 0.1 to 0.2 eV per atom above measured ones, but those of Pt's alloys with Cr or Fe (CrPt₃, FePt, FePt₃ and Fe₃Pt) lay about as far below.", "r²SCAN can give a metal moments that are too large, or that the real one lacks, and can choose the wrong order."], "caution": "Some of these results are doubtful; see the notes after them.", "structure": {"cell": {"a": 6.089}, "sites": [["Ta", "4a", 0, 0, 0], ["Co", "4c", 0.25, 0.25, 0.25], ["Rh", "4d", 0.75, 0.75, 0.75], ["Ga", "4b", 0.5, 0.5, 0.5]], "relaxed_in": "r²SCAN", "before_relaxation": {"source": "a calculated one from the Alexandria database", "space_group": "I-4m2", "cell": {"a": 3.974, "c": 7.15}, "sites": [["Ta", "2a", 0, 0, 0], ["Co", "2c", 0, 0.5, 0.25], ["Rh", "2d", 0, 0.5, 0.75], ["Ga", "2b", 0, 0, 0.5]]}}, "values": {"formation_energy_eV_per_atom": -0.505, "energy_above_hull_meV_per_atom": 38, "cohesive_energy_eV_per_atom": 5.75, "band_gap_eV": 0.0, "states_at_fermi_level_per_eV_per_atom": 0.14, "unenhanced_sommerfeld_coefficient_mJ_per_K2_per_mol_of_atoms": 0.34, "density_g_per_cm3": 12.14, "volume_Å3_per_atom": 14.11, "magnetic_order": "ferromagnetic", "kind_of_order_is_decided_in_this_method": true, "net_moment_μB_per_formula_unit": 2.0, "formation_energy_with_spin_orbit_eV_per_atom": -0.505, "band_gap_with_spin_orbit_eV": 0.0, "states_at_fermi_level_with_spin_orbit_per_eV_per_atom": 0.15, "dimensions_of_bonding": 3, "is_polar": false, "nearest_neighbours_Å": {"Co–Ga": 2.64, "Ta–Rh": 2.64}, "neighbours": {"Ta": "4 Rh at 2.64 Å, 4 Co at 2.64 Å and 6 Ga at 3.04 Å", "Co": "4 Ga at 2.64 Å, 4 Ta at 2.64 Å and 6 Rh at 3.04 Å", "Rh": "4 Ta at 2.64 Å, 4 Ga at 2.64 Å and 6 Co at 3.04 Å", "Ga": "4 Co at 2.64 Å, 4 Rh at 2.64 Å and 6 Ta at 3.04 Å"}, "lowest_mixture_of_other_formulas": [{"formula": "Co2TaGa", "space_group": "Fm-3m", "share_of_atoms": 0.5, "formation_energy_eV_per_atom": -0.37, "structure_is_from": "the Materials Project"}, {"formula": "Rh2TaGa", "space_group": "I4/mmm", "share_of_atoms": 0.5, "formation_energy_eV_per_atom": -0.717, "structure_is_from": "OQMD"}], "energy_above_that_mixture_meV_per_atom": 38}, "notes_on_the_results": {"notes": ["The crystal's relaxation moved far from the starting structure.", "The crystal's relaxation began in space group I-4m2 with 4 atoms in the primitive cell, and ended within 0.03 Å of the higher symmetry of space group F-43m.", "The formation energy is relative to bcc Ta, ferromagnetic fcc Co (lower in r²SCAN than its usual form), fcc Rh and α-Ga.", "The gap depends on the magnetic order: on the k-points of the final runs in r²SCAN, an order with opposed spins at +16.5 meV per Co has a gap of about 0.3 eV, where the given order has none.", "It has no gap, as the valence and conduction bands overlap, by at least 0.32 eV.", "With spin–orbit coupling it has no gap, as the valence and conduction bands, of both spins together, overlap by at least 0.36 eV. Without it there is none, as they overlap by at least 0.32 eV. The two overlaps come from different k-points, so a change in them needn't all be the coupling's."]}, "run_times": {"relaxation_and_ground_state": ["The learned potential PET-OMat, first guess at the structure, which DFT may not use (4 atoms): 8 s on 4 vCPUs (AMD EPYC).", "r²SCAN single point, 18 runs: from 7 s (4 atoms, 800 k-points, light settings) to 37 s (8 atoms, 768 k-points, spin-polarised) on 4 vCPUs (AMD EPYC), summing to 5.2 min.", "r²SCAN single point, 3 runs (8 atoms, 500 k-points, spin-polarised, light settings): 17 to 20 s each on 16 vCPUs (AMD EPYC), summing to 55 s.", "r²SCAN relaxation (4 atoms, 800 k-points, 5 steps): 12 s on 4 vCPUs (AMD EPYC).", "r²SCAN relaxation, 8 runs: from 10 s (4 atoms, 3,888 k-points, 4 steps) to 56 s (8 atoms, 2,304 k-points, spin-polarised, 2 steps) on 16 vCPUs (AMD EPYC), summing to 3.0 min.", "r²SCAN single point with band energies, 2 runs (4 atoms, 4,608 k-points, spin-polarised): 21 s (bands at 307 k-points) and 31 s (bands at 1,065 k-points) on 16 vCPUs (AMD EPYC).", "r²SCAN single point with band energies, 3 runs (4 atoms, 4,608 k-points, spin-polarised): from 40 s (bands at 3 k-points) to 46 s (bands at 21 k-points) on 4 vCPUs (AMD EPYC), summing to 2.1 min.", "r²SCAN single point with density of states (4 atoms, 14×14×14 k-mesh, spin-polarised): 13 s on 16 vCPUs (AMD EPYC).", "r²SCAN+SOC single point with density of states (4 atoms, 14×14×14 k-mesh): 37 s on 16 vCPUs (AMD EPYC).", "r²SCAN+SOC single point with band energies (4 atoms, 14×14×14 k-mesh, bands at 15 k-points): 24 s on 16 vCPUs (AMD EPYC).", "Together these used 2.1 vCPU-hours."]}}